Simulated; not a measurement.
{"formula": "Cu2Nb3Se6", "space_group": "Cmc2_1", "property": "orbital make-up of the electronic states", "method": {"name": "r²SCAN, with Löwdin's projections of the states", "program": "our DFT code", "known_error": "In our tests on 61 crystals, our DFT code and VASP agreed within 0.05 eV on a centre and 1 point on a share nine times in ten, but another choice of orbitals often changes a share by 10 to 60% of itself, and typically moves a centre by 0.1 eV, or by 0.3 for an early metal's d and 0.7 for a metal's p."}, "notes": ["Our DFT code projects the states on free atoms' orbitals, made orthogonal by Löwdin's method, and our own script averages over energy, so counts and shares are approximate.", "A shell's centre is the mean energy of the middle 80% of its filled states, over all its element's atoms, and its marks are the means around their 10% and 90% points. Its count includes its share of the bonds, so a formally empty shell has one too.", "Energies are from the Fermi level, and states are counted down to −12 eV, or −17 for Nb 4d and Se 4p. A shell may have gaps between its marks, so its centre is a mean and needn't be a level. Weight in a distant band can pull a mark far out, and the centre too.", "Densities of states are of both spins, and are converged to about 5%, except beside narrow peaks and in dips. Those at the Fermi level are averaged over about 0.1 eV, so beside a steep edge they take in its tail.", "The rest of the states lies in shells that aren't named, such as most elements' outer s, or in no orbital, as between the atoms. Most metals' empty p shells aren't projected on, so their neighbours' counts and shares take in part of that weight.", "These states are calculated without spin–orbit coupling, which would split Se 4p."], "values": {"filled_shells": {"Cu 3d": {"electrons_per_atom": 9.7, "centre_eV": -2.58, "lower_mark_eV": -4.3, "upper_mark_eV": -1.5}, "Nb 4d": {"electrons_per_atom": 4.2, "centre_eV": -2.67, "lower_mark_eV": null, "upper_mark_eV": -0.3}, "Se 4p": {"electrons_per_atom": 4.5, "centre_eV": -3.8, "lower_mark_eV": -5.9, "upper_mark_eV": -1.5}}, "states_at_the_fermi_level_per_eV_per_atom": 0.32, "mean_states_per_eV_per_atom_in_ranges_from_the_fermi_level": {"−1.5 to 0 eV": 0.55, "−0.3 to 0 eV": 0.44, "0 to 0.3 eV": 0.2, "0 to 1.5 eV": 0.079}, "shares_at_the_fermi_level_percent": {"Nb 4d": 70, "Se 4p": 18, "Cu 3d": 7, "the rest": 5}, "states_at_the_fermi_level_per_eV_per_atom_of_its_element": {"Cu 3d": 0.13, "Nb 4d": 0.83, "Se 4p": 0.11}}, "structure": {"cell": {"a": 3.532, "b": 18.33, "c": 13.577}, "sites": [["Cu", "4a", 0, 0.0541, 0], ["Cu", "4a", 0, 0.2797, 0.0779], ["Nb", "4a", 0, 0.0568, 0.7914], ["Nb", "4a", 0, 0.2779, 0.2869], ["Nb", "4a", 0, 0.3914, 0.7897], ["Se", "4a", 0, 0.0534, 0.1706], ["Se", "4a", 0, 0.0582, 0.4122], ["Se", "4a", 0, 0.2785, 0.9064], ["Se", "4a", 0, 0.2826, 0.6656], ["Se", "4a", 0, 0.3835, 0.4134], ["Se", "4a", 0, 0.3925, 0.1677]], "relaxed_in": "r²SCAN", "starting_structure": "a calculated one from the Materials Project"}, "ground_state": {"method": "r²SCAN", "program": "our DFT code", "energy_above_hull_meV_per_atom": 4, "magnetic_order": "none"}, "notes_on_the_results": {"notes": ["Part of Nb 4d lies far down, among the s bands, which pull its lower mark down to −8.0 eV, so that isn't given as a value.", "Within 1.5 eV of the Fermi level the density of states, per eV and atom and averaged over about 0.1 eV, is highest (1.18) at the lower end of that range. Unaveraged, it is under 0.002, as in a gap or a very light band, from about +0.98 to +1.23 eV."]}, "run_times": {"this_property": ["Our DFT code, r²SCAN single point with density of states (22 atoms, 300 k-points, 1,805-point k-mesh for the density of states): 8.0 min on 16 vCPUs (Intel Xeon)."]}}